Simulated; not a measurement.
{"formula": "LaRhPdAu", "space_group": "Pmmm", "property": "electric field gradients and quadrupole couplings", "method": {"name": "r²SCAN", "program": "our DFT code", "known_error": "These runs use's own PAW data, which differ from the ground state's."}, "notes": ["The gradients are for atoms at rest. Vzz is the tensor's principal value of largest size. A coupling is the size of eQVzz/h, for the isotope's tabulated quadrupole moment Q (Stone, IAEA, INDC(NDS)-0833, 2021).", "Spin–orbit coupling is left out, which can move the gradients at and beside Au. In our tests it moved some heavy elements' by next to nothing, and Bi's in Bi₂Se₃ by over half."], "caution": "Some of these results are doubtful; see the notes after them.", "values": {"sites": {"La": {"Vzz_1e21_V_per_m2": 6.31, "asymmetry": 0.58, "isotope": "139La", "quadrupole_coupling_size_MHz": 31.4, "highest_NQR_line_MHz": 6.5}, "Rh": {"Vzz_1e21_V_per_m2": -9.26, "asymmetry": 0.19}, "Pd": {"Vzz_1e21_V_per_m2": -11.1, "asymmetry": 0.08, "isotope": "105Pd", "quadrupole_coupling_size_MHz": 177, "highest_NQR_line_MHz": 53.0}, "Au": {"Vzz_1e21_V_per_m2": -20.9, "asymmetry": 0.13, "Vzz_axis": "along a", "isotope": "197Au", "quadrupole_coupling_size_MHz": 277, "highest_NQR_line_MHz": 139}}}, "structure": {"cell": {"a": 3.952, "b": 4.254, "c": 4.482}, "sites": [["La", "1a", 0, 0, 0], ["Rh", "1f", 0.5, 0.5, 0], ["Pd", "1d", 0.5, 0, 0.5], ["Au", "1g", 0, 0.5, 0.5]], "relaxed_in": "r²SCAN", "starting_structure": "a calculated one from the Alexandria database"}, "ground_state": {"method": "r²SCAN", "program": "our DFT code", "energy_above_hull_meV_per_atom": 64, "magnetic_order": "none"}, "notes_on_the_results": {"notes": ["By Löwdin's projections in our DFT code, Au's d orbitals hold 9.63 electrons, and dxy + dx²−y² − (dxz + dyz)/2 − dz² is −0.04, with z along the axis of Vzz. These counts move charge from anions to cations, so they compare only between sites with like neighbours, and to about 0.03 electron. A positive imbalance makes Vzz more positive, but uneven p orbitals, which aren't counted, often outweigh it.", "The gradient at Pd is what is left of large parts that cancel. In our repeats of gradients over 0.3 × 10²¹ V/m² that passed our other checks, our DFT code's and VASP's sizes differed by over a quarter at 3 of 36 sites of Pd.", "The gradient at Au is less sure than the known error says. Those of linear gold(I) were 11 to 38% too small, and those of square-planar gold(III) up to 1.9 mm/s off, most of all where the measured one is near zero.", "At La, Rh and Pd, a coarser mesh of k-points may change the gradient by up to a quarter, or by 0.04 × 10²¹ V/m² where it is small."]}, "run_times": {"this_property": ["Our DFT code, r²SCAN single point with electric field gradients (4 atoms, 12,996 k-points): 2.4 min on 4 vCPUs (Intel Xeon).", "Our DFT code, r²SCAN single point with electric field gradients on a coarser k-mesh as a check (4 atoms, 5,040 k-points): 42 s on 4 vCPUs (Intel Xeon).", "Our DFT code, r²SCAN single point (4 atoms, 2,808 k-points): 45 s on 4 vCPUs (AMD EPYC).", "Together these used 15 vCPU-minutes."]}}